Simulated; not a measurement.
{"formula": "Ti3CrIr2", "space_group": "P4/mmm", "property": "relaxed structure and formation energy", "method": {"name": "r²SCAN", "program": "dft", "known_error": "On magnetic metals in our tests, it missed measured formation enthalpies by 0.08 eV per atom and volumes by 2% on average. Its competing phases and elements may have used any of our builds. Put on one zero, their energies agreed within 0.13 meV per atom in nine of ten, but about one magnetic run in fifty ended in another state."}, "notes": ["A learned potential took the relaxation's first steps, and DFT finished it. No distortion of lower symmetry was looked for, except any that an order of spins or orbitals brings, so the crystal may be unstable against one.", "The values with spin–orbit coupling rest on a further run, with no atom moved and the spins started along c. All the others leave it out.", "The hull is built from a list of measured and predicted phases of these elements, in the same method. Most of those were relaxed by a learned potential and then loosely by DFT, which in a few left the potential's cell as it was.", "In our tests the cohesive energies of 22 transition metals missed by 0.4 eV per atom on average, and a compound carries its elements' errors in proportion.", "The states at the Fermi level are averaged over about 0.1 eV.", "A label such as Ti1 counts that element's sites, in the structure's order.", "The formation energy is relative to ω-Ti (lower in r²SCAN than its usual form), antiferromagnetic bcc Cr and fcc Ir.", "r²SCAN puts the magnetic metals Cr, Fe and Co too low in energy beside many of their compounds, so one that has been made can seem unstable, most of all where that element is among its competing phases. In our tests, the formation energies of CoSb, Co₂P, Zr₂Co, HfCo₂, FeGe, FeSi and Cr₃Si lay about 0.1 to 0.2 eV per atom above measured ones, but those of Pt's alloys with Cr or Fe (CrPt₃, FePt, FePt₃ and Fe₃Pt) lay about as far below.", "r²SCAN can give a metal moments that are too large, or that the real one lacks, and can choose the wrong order."], "structure": {"cell": {"a": 3.063, "c": 9.252}, "sites": [["Ti", "1a", 0, 0, 0], ["Ti", "2g", 0, 0, 0.3444], ["Cr", "1d", 0.5, 0.5, 0.5], ["Ir", "2h", 0.5, 0.5, 0.1661]], "relaxed_in": "r²SCAN", "before_relaxation": {"source": "a guess, made by putting other elements into a known structure and scaling its cell", "space_group": "P4/mmm", "cell": {"a": 3.081, "c": 9.148}, "sites": [["Ti", "1a", 0, 0, 0], ["Ti", "2g", 0, 0, 0.3372], ["Cr", "1d", 0.5, 0.5, 0.5], ["Ir", "2h", 0.5, 0.5, 0.1597]]}}, "values": {"formation_energy_eV_per_atom": -0.672, "energy_above_hull_meV_per_atom": 60, "cohesive_energy_eV_per_atom": 5.97, "band_gap_eV": 0.0, "states_at_fermi_level_per_eV_per_atom": 0.54, "unenhanced_sommerfeld_coefficient_mJ_per_K2_per_mol_of_atoms": 1.27, "density_g_per_cm3": 11.1, "volume_Å3_per_atom": 14.46, "magnetic_order": "ferromagnetic", "kind_of_order_is_decided_in_this_method": true, "net_moment_μB_per_formula_unit": 0.35, "formation_energy_with_spin_orbit_eV_per_atom": -0.669, "band_gap_with_spin_orbit_eV": 0.0, "states_at_fermi_level_with_spin_orbit_per_eV_per_atom": 0.55, "dimensions_of_bonding": 3, "is_polar": false, "nearest_neighbours_Å": {"Ti–Cr": 2.6, "Ti–Ir": 2.66}, "neighbours": {"Ti1": "8 Ir at 2.66 Å and 6 Ti (4 at 3.06 and 2 at 3.19 Å)", "Ti2": "4 Cr at 2.60 Å, 4 Ir at 2.72 Å and 6 Ti (1 at 2.88, 4 at 3.06 and 1 at 3.19 Å)", "Cr": "8 Ti at 2.60 Å, 4 Cr at 3.06 Å and 2 Ir at 3.09 Å", "Ir": "8 Ti (4 at 2.66 and 4 at 2.72 Å), 5 Ir (4 at 3.06 and 1 at 3.07 Å) and 1 Cr at 3.09 Å"}, "lowest_mixture_of_other_formulas": [{"formula": "Ti2Ir", "space_group": "I4/mmm", "share_of_atoms": 0.5, "formation_energy_eV_per_atom": -0.781, "structure_is_by_analogy": true}, {"formula": "TiIr", "space_group": "Cmmm", "share_of_atoms": 0.333, "formation_energy_eV_per_atom": -0.957, "structure_is_from": "OQMD"}, {"formula": "Cr", "share_of_atoms": 0.167}], "energy_above_that_mixture_meV_per_atom": 38}, "notes_on_the_results": {"notes": ["The crystal lies 60 meV per atom above another structure of this formula, one built by analogy with a form of Ti₃CrCo₂, in space group Cmmm. That structure has a formation energy of −0.731 eV per atom and 14.4 Å³ per atom, and is listed with 6 atoms in its primitive cell. On its own mesh of k-points, that structure's gap is zero in r²SCAN."]}, "run_times": {"relaxation_and_ground_state": ["The learned potential PET-OMat, first guess at the structure, which DFT may not use (6 atoms): 6 s on 4 vCPUs (AMD EPYC).", "r²SCAN single point, 14 runs: from 8 s (6 atoms, 486 k-points, light settings) to 39 s (6 atoms, 1,014 k-points, spin-polarised) on 4 vCPUs (Intel Xeon), summing to 5.3 min.", "r²SCAN single point, 4 runs (spin-polarised): from 11 s (12 atoms, 256 k-points, light settings) to 2.5 min (24 atoms, 264 k-points) on 16 vCPUs, summing to 3.9 min.", "r²SCAN relaxation, 4 runs (spin-polarised): from 13 s (6 atoms, 432 k-points, 5 steps) to 82 s (24 atoms, 108 k-points, 6 steps) on 16 vCPUs, summing to 2.9 min.", "r²SCAN relaxation (6 atoms, 432 k-points, 5 steps): 17 s on 4 vCPUs (Intel Xeon).", "r²SCAN single point, 5 runs (spin-polarised, light settings): from 21 s (6 atoms, 432 k-points) to 83 s (12 atoms, 294 k-points) on 4 vCPUs (Intel Xeon), summing to 4.0 min.", "r²SCAN single point, 3 runs (spin-polarised, light settings): from 42 s (24 atoms, 192 k-points) to 91 s (12 atoms, 300 k-points) on 16 vCPUs, summing to 3.3 min.", "r²SCAN single point with band energies (6 atoms, 1,024 k-points, bands at 234 k-points, spin-polarised): 9 s on 16 vCPUs (AMD EPYC).", "r²SCAN single point with density of states (6 atoms, 200 k-points, 1,600-point k-mesh for the density of states, spin-polarised): 29 s on 4 vCPUs (Intel Xeon).", "r²SCAN+SOC single point with density of states (6 atoms, 200 k-points, 1,600-point k-mesh for the density of states): 14 s on 16 vCPUs (AMD EPYC).", "Together these used 3.5 vCPU-hours."]}}